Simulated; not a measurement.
{"formula": "Mn2GeS4", "space_group": "Pnma", "property": "vacancy", "of": {"defect": "Mn vacancy", "site": ["Mn", "4c", 0.2713, 0.25, -0.0067], "charge": 0}, "method": {"name": "r²SCAN supercell, relaxed in a fixed cell", "program": "dft", "known_error": "In 25 pure metals the vacancy's energy was 0.3 eV from the measured one on average and up to 1.1 eV off, and five vacancies other than O's in compounds with a gap were 0.2 to 1.1 eV too low; no alloy or metallic compound was checked, and of magnetic compounds only two oxides, whose O vacancies were 0.3 and 0.9 eV too high."}, "notes": ["It is in an antiferromagnetic supercell of 112 atoms that repeats every 14.1 Å.", "In the compound the chemical potential of Mn is at most its element's, and wherever it is lower, the vacancy costs less by as much.", "This functional tends to spread holes that may really be localised, with a distortion and a deep level, and no starting structure was made to localise a single one.", "Only the neutral defect was calculated, though in a crystal with a gap a charged one may cost less.", "An element's sites are numbered in the order in which the structure lists them.", "The remaining notes are on the crystal's structure and ground state.", "r²SCAN can choose the wrong magnetic order, or give one to a crystal that really has none."], "caution": "Some of these results are doubtful; see the notes after them.", "values": {"formation_energy_with_its_atom_put_in_its_element_eV": 3.0, "the_same_with_no_atom_moved_eV": 3.42, "element_as": "antiferromagnetic δ-Mn (space group Im-3m, lower in r²SCAN than its usual form)", "change_of_net_moment_muB": 4.9}, "structure": {"cell": {"a": 12.717, "b": 7.403, "c": 6.021}, "sites": [["Mn", "4a", 0, 0, 0], ["Mn", "4c", 0.2713, 0.25, -0.0067], ["Ge", "4c", 0.0895, 0.25, 0.4146], ["S", "4c", 0.0927, 0.25, 0.7789], ["S", "4c", 0.4298, 0.25, 0.2426], ["S", "8d", 0.1677, 0.0157, 0.2495]], "relaxed_in": "r²SCAN", "starting_structure": "a measured one from the Crystallography Open Database"}, "ground_state": {"method": "r²SCAN", "program": "dft", "energy_above_hull_meV_per_atom": 0, "magnetic_order": "antiferromagnetic"}, "notes_on_the_results": {"notes": ["Of the sites that DFT relaxed, the cheapest is Mn2.", "Relaxing moves the nearest atoms: 6 S by between 0.02 Å inwards and 0.11 Å outwards.", "The crystal's gap in r²SCAN is 1.12 eV, and the vacancy leaves 2.0 holes in the valence band or near it. Electrons or holes crowd the band of so small a cell, and an estimate of that, 0.12 eV, has been taken off the energy. Even so, the vacancy's energy can lie 0.5 eV from a lone one's.", "A learned potential (PET-OMat) gave DFT its first guesses. It also pushed the atoms around this vacancy to look for other minima, and the lowest that it reached in that way led DFT to a higher form. 15 further starting structures for DFT had a new bond between two of the vacancy's anions, or one anion moved into the empty site. Those gave no clearly lower form. Also relaxed: Mn1 from its first guess, 0.06 eV higher (its largest move is S's 0.15 Å); Mn2 from a pushed guess, 0.46 eV higher (its largest move is Mn's 2.04 Å and its shortest new contact is Mn–S at 2.45 Å); Mn1 from a starting structure with bonded anions, 0.95 eV higher (its largest move is S's 0.90 Å and its shortest new contact is S–S at 2.07 Å); Mn2 from a starting structure with an anion in the empty site, 1.06 eV higher; Mn2 from a starting structure with bonded anions, 1.48 eV higher; Mn1 from a starting structure with bonded anions, 1.78 eV higher; Mn2 from a starting structure with bonded anions, 1.88 eV higher; Mn1 from a starting structure with an anion in the empty site, 2.19 eV higher; Mn1 from a starting structure with an anion in the empty site, 2.43 eV higher; Mn2 from a starting structure with an anion in the empty site, 2.46 eV higher; Mn2 from a starting structure with an anion in the empty site, 2.53 eV higher.", "The remaining notes are on the crystal's structure and ground state.", "The crystal's relaxation moved far from the starting structure.", "An atom of Mn has a shortest bond of 2.51 Å, against 2.28 in the starting structure. So it may have ended in a higher spin state than the real crystal's, and then the structure, moments and gap aren't the real one's.", "Without a U, the gap in r²SCAN of a compound with moments on an open d shell can be several times too narrow."]}, "run_times": {"this_property": ["The learned potential PET-OMat, relaxations of a supercell with a vacancy (111 atoms, 2 defect positions): 51 s on 16 vCPUs (Intel Xeon).", "r²SCAN relaxation in a fixed cell, 19 runs (4 k-points, spin-polarised): from 67 s (111 atoms, 4 steps) to 7.4 min (111 atoms, 20 steps) on 16 vCPUs (AMD EPYC), summing to 69 min.", "r²SCAN single point, 14 runs (spin-polarised): from 11 s (28 atoms, 16 k-points) to 1.7 min (111 atoms, 4 k-points) on 16 vCPUs (AMD EPYC), summing to 15 min.", "Together these used 23 vCPU-hours.", "Its runs, timed or not, include those on the perfect crystal, but not any shared ones behind its element's energy."]}}